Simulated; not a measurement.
{"formula": "C8H2Br4S2", "space_group": "C2/c", "property": "relaxed structure and formation energy", "method": {"name": "r²SCAN+rVV10", "program": "dft", "known_error": "On molecular and organic crystals with hydrogen in our tests, none with a Hubbard U, it put 14 formation energies 0.1 eV per atom below their measured enthalpies, and made volumes 5% too small, on average. Its competing phases and elements may have used any of our builds. Put on one zero, their energies agreed within 0.13 meV per atom in nine of ten, but about one magnetic run in fifty ended in another state."}, "notes": ["A learned potential took the relaxation's first steps, and DFT finished it. No distortion of lower symmetry was looked for, except any that an order of spins or orbitals brings, so the crystal may be unstable against one.", "The hull is built from a list of measured and predicted phases of these elements, in the same method. Most of those were relaxed by a learned potential and then loosely by DFT, which in a few left the potential's cell as it was.", "The cohesive energy is relative to free atoms, and not to free molecules.", "An organic compound can lie far above the hull and still keep, since its bonds change only over high barriers.", "The groups are judged by their atoms' distances, and leave out bonds to metals.", "A label such as C1 counts that element's sites, in the structure's order.", "The formation energy is relative to graphite, H₂ molecules, orthorhombic S₈ and solid Br₂.", "Our list of phases has no other structure of this formula, so none was compared.", "In a crystal of molecules, the gap in r²SCAN+rVV10 was typically 35 to 45% narrower than by G₀W₀ in our tests."], "values": {"formation_energy_eV_per_atom": 0.196, "energy_above_hull_meV_per_atom": 274, "cohesive_energy_eV_per_atom": 4.71, "band_gap_eV": 2.63, "gap_is_direct": false, "least_direct_gap_eV": 2.77, "density_g_per_cm3": 2.89, "volume_Å3_per_atom": 17.29, "magnetic_order": "none", "covalent_groups_of_non_metals_per_formula_unit": {"C8H2Br4S2": 1}, "dimensions_of_bonding": 0, "is_polar": false, "nearest_neighbours_Å": {"C–H": 1.08, "C–C": 1.37, "C–S": 1.71, "C–Br": 1.87}, "neighbours": {"C1": "2 C at 1.38 and 1.44 Å (131° apart) and 1 S at 1.74 Å", "C2": "1 C at 1.37 Å, 1 S at 1.71 Å and 1 Br at 1.87 Å", "C3": "2 C at 1.38 and 1.41 Å (115° apart) and 1 Br at 1.89 Å", "C4": "1 H at 1.08 Å and 2 C at 1.37 and 1.41 Å (C–C–C 111°)", "H": "1 C at 1.08 Å", "S": "2 C at 1.71 and 1.74 Å (92° apart)", "Br1 and Br2": "1 C at 1.87 to 1.89 Å"}, "lowest_mixture_of_other_formulas": [{"formula": "C", "share_of_atoms": 0.5}, {"formula": "HBr", "space_group": "Cmc2_1", "share_of_atoms": 0.25, "formation_energy_eV_per_atom": -0.264, "structure_is_from": "the Materials Project"}, {"formula": "S2Br2", "space_group": "Aea2", "share_of_atoms": 0.25, "formation_energy_eV_per_atom": -0.05, "structure_is_from": "the Materials Project"}], "energy_above_that_mixture_meV_per_atom": 274}, "measured": ["Measured at an unlisted temperature: a = 17.164 Å, b = 4.015 Å, c = 18.655 Å and β = 115.39° (Li and Li, Acta Crystallographica E, 2009; COD 2221747). The relaxed volume is 4.7% smaller. In the measured cell, the relaxed fractional coordinates put every atom but H within 0.10 Å of its measured place, and every H within 0.20 Å. A measured place of H is often rough, above all where it was found with X-rays, which hardly see H and put it too near the atom that it is bonded to.", "Measured: volume 18.15 Å³/atom (293 K, diffraction)."], "structure": {"cell": {"a": 16.839, "b": 3.904, "c": 18.753, "beta": 116.13}, "sites": [["C", "8f", 0.0298, 0.0882, 0.2918], ["C", "8f", 0.096, 0.1581, 0.4384], ["C", "8f", 0.1171, 0.0127, 0.8312], ["C", "8f", 0.1555, 0.0242, 0.4146], ["H", "8f", 0.2229, 0.0443, 0.9538], ["S", "8f", 0.0048, 0.2406, 0.1393], ["Br", "8f", 0.1156, 0.2465, 0.5426], ["Br", "8f", 0.1836, 0.2001, 0.7818]], "relaxed_in": "r²SCAN+rVV10", "before_relaxation": {"source": "a measured one from the Crystallography Open Database", "space_group": "C2/c", "cell": {"a": 17.164, "b": 4.015, "c": 18.655, "beta": 115.39}, "sites": [["C", "8f", 0.0301, 0.081, 0.2918], ["C", "8f", 0.0973, 0.15, 0.4373], ["C", "8f", 0.114, 0.02, 0.8291], ["C", "8f", 0.154, 0.021, 0.4129], ["H", "8f", 0.2109, 0.0331, 0.9459], ["S", "8f", 0.0023, 0.2354, 0.138], ["Br", "8f", 0.1172, 0.2463, 0.542], ["Br", "8f", 0.1776, 0.2009, 0.7775]]}}, "notes_on_the_results": {"notes": ["The strongest bonds, judged by their lengths, form separate C₈H₂S₂Br₄ groups, and the shortest contact between those is H–H at 2.24 Å. Between atoms other than H it is Br–Br at 3.55 Å.", "No moments survive from a start with parallel spins.", "The band gap is indirect, from a point near k = (0.42, 0, −0.27) to a point near k = (0, 0.46, 0). The least direct gap lies at Γ. Here k is in the reciprocal axes of the conventional cell."]}, "run_times": {"relaxation_and_ground_state": ["The learned potential PET-MAD, first guess at the structure, which DFT may not use (32 atoms): 16 s on 4 vCPUs (AMD EPYC).", "r²SCAN+rVV10 single point (32 atoms, 24 k-points, spin-polarised): 10 s on 16 vCPUs (AMD EPYC).", "r²SCAN+rVV10 relaxation, 2 runs (32 atoms): 15 s (80 k-points, 2 steps) and 19 s (24 k-points, 10 steps) on 16 vCPUs (AMD EPYC).", "r²SCAN+rVV10 single point with band energies, 3 runs (32 atoms, 24 k-points): from 9 s (bands at 15 k-points) to 17 s (bands at 37 k-points) on 16 vCPUs (AMD EPYC), summing to 41 s.", "Together these used 24 vCPU-minutes."]}}